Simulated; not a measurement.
{"material": "amorphous Al₈₂Y₁₈ oxide", "nominal_atomic_percent": {"Al": 32.8, "O": 60.0, "Y": 7.2}, "how_its_cells_were_made": "The learned potential PET-MAD-S 1.6 cooled 6 melts of about 100 atoms (starting temperature 3000 to 3600 K) at 66 to 79 K/ps, with its pressure corrected to DFT's, to 45% of their starting temperature, and then to 300 K in a few ps. VASP, in r²SCAN+rVV10 without spin, then relaxed each glass's atoms and volume at 0 K. Springs kept the hot anions from pairing. So fast a quench leaves more disorder than a real glass has, and the composition may really crystallise or unmix.", "cell": "Number 1 of 6. One cell's values scatter about the glass's.", "atoms_in_the_cell": {"Al": 33, "O": 60, "Y": 7}, "structure": {"method": "A learned potential's quench, last relaxed in r²SCAN+rVV10 by our DFT code.", "cubic_cell_side_angstrom": 10.497, "positions_angstrom": {"Al": [[8.47, 7.92, 0.27], [7.9, 10.41, 1.12], [4.44, 8.45, 0.34], [3.16, 2.85, 2.82], [5.54, 0.86, 2.98], [0.09, 1.74, 2.72], [10.18, 5.63, 9.83], [0.78, 9.65, 7.05], [5.62, 3.67, 10.27], [6.01, 3.87, 2.95], [5.64, 9.25, 8.1], [6.67, 6.05, 4.28], [0.49, 9.43, 4.14], [2.15, 5.13, 5.73], [6.35, 6.14, 1.45], [8.55, 0.05, 8.59], [8.6, 7.72, 3.28], [4.75, 3.92, 5.53], [8.17, 2.87, 4.25], [1.4, 6.71, 7.67], [9.39, 1.71, 6.39], [4.14, 9.85, 5.28], [6.62, 2.3, 7.85], [0.71, 7.8, 1.52], [1.64, 1.71, 5.01], [4.47, 7.05, 6.33], [0.94, 1.93, 8.39], [9.83, 4.49, 7.19], [3.0, 2.01, 0.2], [0.04, 0.17, 0.42], [5.71, 0.66, 10.31], [2.63, 10.27, 1.76], [2.13, 9.33, 9.37]], "O": [[6.18, 0.11, 1.53], [8.86, 9.5, 10.06], [3.13, 0.84, 5.31], [10.24, 1.09, 9.48], [1.03, 9.23, 0.31], [8.33, 1.28, 5.05], [8.25, 1.71, 7.81], [3.22, 7.98, 9.65], [3.85, 8.99, 1.9], [7.22, 6.75, 10.39], [2.92, 6.39, 6.82], [1.37, 9.06, 5.57], [2.88, 3.58, 1.22], [1.45, 9.09, 2.7], [10.0, 7.12, 0.26], [9.55, 3.12, 3.12], [7.12, 4.32, 4.3], [9.29, 9.11, 4.18], [8.15, 8.75, 1.8], [0.75, 1.91, 6.53], [8.99, 5.55, 8.41], [3.16, 0.16, 10.48], [6.7, 2.22, 3.08], [5.52, 1.13, 8.54], [1.0, 8.32, 8.17], [1.91, 6.48, 1.51], [3.73, 1.15, 2.54], [7.52, 1.02, 10.18], [5.34, 5.76, 3.1], [4.14, 8.1, 4.95], [2.47, 2.5, 9.08], [5.63, 10.38, 4.44], [9.39, 0.79, 1.64], [7.29, 9.63, 7.67], [5.53, 7.52, 7.64], [7.43, 7.52, 4.81], [4.78, 6.82, 0.93], [0.49, 0.71, 4.1], [7.66, 6.34, 2.63], [10.06, 4.4, 0.58], [10.36, 3.37, 8.44], [0.59, 5.53, 6.52], [9.66, 10.36, 7.05], [5.59, 2.81, 6.57], [9.08, 3.5, 5.95], [1.6, 2.85, 3.62], [1.28, 5.76, 9.12], [4.49, 3.44, 3.81], [1.82, 0.17, 8.12], [4.84, 2.2, 0.22], [5.58, 9.38, 9.86], [4.86, 4.92, 9.33], [1.32, 1.2, 1.37], [4.41, 9.87, 7.02], [5.37, 5.6, 5.76], [10.23, 7.04, 2.88], [3.06, 3.65, 6.09], [6.32, 4.33, 1.23], [6.96, 3.57, 9.09], [2.17, 5.57, 4.07]], "Y": [[6.7, 5.86, 8.46], [3.51, 7.07, 3.04], [0.44, 4.97, 2.65], [7.64, 9.7, 5.45], [3.06, 5.67, 10.31], [8.9, 2.85, 10.05], [3.71, 1.54, 7.38]]}}, "density": {"method": "The volume that VASP's r²SCAN+rVV10 gave after the learned potential's quench.", "known_error": "It was 4% from the measured density (root mean square) in 45 oxide glasses and dense films.", "g_per_cm3": 3.55}, "thermal_conductivity": {"method": "Calculated by the harmonic theory of Allen and Feldman, in r²SCAN+rVV10 without spin, by our plane-wave PAW DFT code. That relaxed the cell's atoms again at its volume, to 0.003 eV/Å, and found its force constants by perturbation theory, at 500 eV and Γ. They were interpolated to 4×4×4 wavevectors, with the long-ranged forces of the Born charges. A mode's diffusivity sums its couplings to the others by the heat flux, and we gave that sum's delta function a Gaussian's standard deviation of 1.4 meV, which is four spacings of the lower half of the modes. The modes have Bose–Einstein statistics, and the structure is frozen at every temperature. Anharmonicity, the long free paths of sound waves, any electrons' heat and a film's interfaces are left out.", "known_error": "It usually reads low, and it failed its check on films. For about 55 bulk oxide glasses at room temperature, it gave a median 0.8 of the measured value, and 0.65 to 1.1 for eight in ten. About a quarter of those were measured as diffusivities, which we multiplied by our own heat capacities. For 19 oxide and nitride films the median was 0.8 too, but that range was 0.5 to 1.6, and it predicted the changes between one laboratory's films no better than assuming none. In–Zn and In–Ga–Zn oxides read 0.45 to 0.75, and no oxide of Hf or Zr could be checked. Other temperatures are nearly unchecked, and the cold values can be much lower still, as Si₃N₄'s was at 100 K.", "at_300_k_w_per_m_k": 1.22, "along_x_y_and_z_at_300_k_w_per_m_k": [1.23, 1.22, 1.21], "by_temperature_w_per_m_k": {"100 K": 0.493, "150 K": 0.759, "200 K": 0.96, "250 K": 1.11, "300 K": 1.22, "400 K": 1.36, "500 K": 1.44, "600 K": 1.49}}, "dielectric_response": {"method": "Perturbation theory in r²SCAN+rVV10 by our DFT code, on a shifted 2×2×2 mesh, with the ions' part from the harmonic modes at Γ. One soft mode can dominate that part in a cell.", "known_error": "These weren't themselves checked against measurements. In 356 oxide cells both constants were a median 2% above those of a method in VASP, whose static constant erred by about 25% against measured oxides. That one was 1.6 to 1.8 times too high for five of nine films with much La or Zr, and only 0.4 to 0.6 of the four highest measured constants, those of Nb₂O₅, SrTa₂O₆, LaLuO₃ and a bismuth borate.", "electronic_dielectric_constant": 2.98, "static_dielectric_constant": 10.4, "mean_born_charges_e": {"Al": 2.73, "O": -1.93, "Y": 3.62}}, "run_times": ["r²SCAN+rVV10 relaxation, perturbation theory with a field and Allen–Feldman sums in our DFT code (100 atoms): 409 s on 16 vCPUs (AMD EPYC)."]}